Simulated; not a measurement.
{"formula": "V6Cr2Ga", "space_group": "C2/m", "property": "magnetic moments under pressure", "method": {"name": "r²SCAN, from cells of slightly less and more volume with the shape and atoms relaxed, at 0 K", "program": "dft", "known_error": "In our tests of r²SCAN on three strongly magnetic metals, the net moment's fall with pressure was within 12% of the measured one in two of them, but three times too small in YFe₂, and in 29 crystals whose d ln m/d ln V was 1 or more, another meta-GGA found no magnetic order in half, and typically differed by a factor of two in the rest."}, "notes": ["r²SCAN can give V, Cr or Mn moments that are too large, or that the real metal lacks, and may then make it far too soft. In one test, on ten metals in which a third or more of the atoms were of those elements and had at least 1 μB, three bulk moduli were 24 to 43% below the measured ones, and the rest within 18%.", "The remaining notes are on the crystal's structure and ground state.", "r²SCAN puts the magnetic metals Cr, Fe and Co too low in energy beside many of their compounds, so one that has been made can seem unstable, most of all where that element is among its competing phases.", "r²SCAN can give a metal moments that are too large, or that the real one lacks, and can choose the wrong order."], "structure": {"cell": {"a": 12.258, "b": 4.199, "c": 4.996, "beta": 111.1}, "sites": [["V", "4i", 0.2255, 0, 0.106], ["V", "4i", 0.3361, 0, 0.6711], ["V", "4i", 0.4399, 0, 0.2329], ["Cr", "4i", 0.1142, 0, 0.5632], ["Ga", "2a", 0, 0, 0]], "relaxed_in": "r²SCAN", "starting_structure": "a calculated one from the Alexandria database"}, "values": {"log_moment_slope_with_log_volume": 5.51, "hydrostatic_bulk_modulus_GPa": 122}, "ground_state": {"method": "r²SCAN", "program": "dft", "energy_above_hull_meV_per_atom": 96, "magnetic_order": "antiferromagnetic"}, "notes_on_the_results": {"notes": ["With 2% less and more volume (steps of 0.02 in ln V), and the shape and atoms relaxed, in the same magnetic order, the pressure changes by +2.57 and −2.32 GPa, which is a bulk modulus of 122 GPa. Each 1% of volume changes a by 0.28%, b by 0.28% and c by 0.47%, and the angles too.", "The integral of the spin density's size, which is 1.04 μB per atom, changes by −11.36% when squeezed and by +10.67% when stretched, so d ln m/d ln V is 5.51."]}, "run_times": {"this_property": ["r²SCAN relaxation in a fixed cell, 9 runs (18 atoms, 360 k-points, spin-polarised): from 93 s to 3.1 min (both of those: 4 steps) on 16 vCPUs (Intel Xeon), summing to 19 min."]}}